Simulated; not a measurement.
{"formula": "La2AgBi4", "space_group": "P-4m2", "property": "orbital make-up of the electronic states", "method": {"name": "r²SCAN+rVV10, with Löwdin's projections of the states", "program": "our DFT code", "known_error": "In our tests on 61 crystals, our DFT code and VASP agreed within 0.05 eV on a centre and 1 point on a share nine times in ten, but another choice of orbitals often changes a share by 10 to 60% of itself, and typically moves a centre by 0.1 eV, or by 0.3 for an early metal's d and 0.7 for a metal's p."}, "notes": ["Our DFT code projects the states on free atoms' orbitals, made orthogonal by Löwdin's method, and our own script averages over energy, so counts and shares are approximate.", "A shell's centre is the mean energy of the middle 80% of its filled states, over all its element's atoms, and its marks are the means around their 10% and 90% points. Its count includes its share of the bonds, so a formally empty shell has one too.", "Energies are from the Fermi level, and states are counted down to −12 eV, or −17 for La 5d, Bi 6s and Bi 6p. A shell may have gaps between its marks, so its centre is a mean and needn't be a level. Weight in a distant band can pull a mark far out, and the centre too.", "Densities of states are of both spins, and are converged to about 5%, except beside narrow peaks and in dips. Those at the Fermi level are averaged over about 0.1 eV, so beside a steep edge they take in its tail.", "The rest of the states lies in shells that aren't named, such as most elements' outer s, or in no orbital, as between the atoms. Most metals' empty p shells aren't projected on, so their neighbours' counts and shares take in part of that weight.", "The d shell of La is wide enough to take in part of the neighbours' states, so its weight in the filled states and at the Fermi level can be too high.", "The f shell of La is empty in the free atom, so its count is mixed in from other states, and its weight in the filled states and at the Fermi level depends much on the projection.", "These states are calculated without spin–orbit coupling, which would split Bi 6p."], "structure": {"cell": {"a": 4.637, "c": 10.032}, "sites": [["La", "2g", 0, 0.5, 0.2356], ["Ag", "1a", 0, 0, 0], ["Bi", "1c", 0.5, 0.5, 0.5], ["Bi", "1d", 0, 0, 0.5], ["Bi", "2g", 0, 0.5, 0.8403]], "relaxed_in": "r²SCAN+rVV10", "starting_structure": "a calculated one from the Alexandria database"}, "values": {"filled_shells": {"La 5d": {"electrons_per_atom": 2.1, "centre_eV": null, "lower_mark_eV": null, "upper_mark_eV": -0.5}, "La 4f": {"electrons_per_atom": 0.2, "centre_eV": -1.1, "lower_mark_eV": -4.6, "upper_mark_eV": -0.1}, "Ag 4d": {"electrons_per_atom": 9.7, "centre_eV": -5.08, "lower_mark_eV": -5.4, "upper_mark_eV": -4.4}, "Bi 6s": {"electrons_per_atom": 1.7, "centre_eV": -10.55, "lower_mark_eV": -11.6, "upper_mark_eV": -7.6}, "Bi 6p": {"electrons_per_atom": 3.4, "centre_eV": -2.02, "lower_mark_eV": -4.4, "upper_mark_eV": -0.5}}, "states_at_the_fermi_level_per_eV_per_atom": 0.49, "mean_states_per_eV_per_atom_in_ranges_from_the_fermi_level": {"−1.5 to 0 eV": 0.79, "−0.3 to 0 eV": 0.52, "0 to 0.3 eV": 0.37, "0 to 1.5 eV": 0.28}, "shares_at_the_fermi_level_percent": {"Bi 6p": 65, "La 5d": 19, "La 4f": 7, "Bi 6s": 3, "Ag 4d": 2, "the rest": 4}, "states_at_the_fermi_level_per_eV_per_atom_of_its_element": {"La 5d": 0.33, "La 4f": 0.12, "Ag 4d": 0.082, "Bi 6s": 0.023, "Bi 6p": 0.55}}, "ground_state": {"method": "r²SCAN+rVV10", "program": "our DFT code", "energy_above_hull_meV_per_atom": 53, "magnetic_order": "none"}, "notes_on_the_results": {"notes": ["Part of La 5d lies far down, among the s bands, which pull its lower mark down to −8.0 eV, and can pull its centre too, which comes out at −2.00 eV, so neither is given as a value.", "Within 1.5 eV of the Fermi level the density of states, per eV and atom and averaged over about 0.1 eV, is highest (1.16) at the lower end of that range. Within 1.5 eV of the Fermi level it is lowest (0.18) at +1.35 eV."]}, "run_times": {"this_property": ["Our DFT code, r²SCAN+rVV10 single point with density of states (7 atoms, 256 k-points, 1,372-point k-mesh for the density of states): 28 s on 16 vCPUs (AMD EPYC)."]}}